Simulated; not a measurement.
{"formula": "RuO2", "space_group": "P4_2/mnm", "property": "the optical frequencies, with the atoms that move in each", "method": {"name": "lattice dynamics at Γ, starting from the crystal as relaxed in vdW-DF3-opt2", "program": "VASP 6.6.1", "run_in": "vdW-DF3-opt2", "as_run": ["VASP calculated the vibrations at Γ from displacements in vdW-DF3-opt2, for the relaxed crystal."], "in_general": "The harmonic frequencies at the zone centre of the primitive cell are calculated in the ground state's own method and magnetic order, for a metal or an insulator. They leave out the longitudinal shift, anharmonicity and the rest of the zone, so they can't show that a crystal is stable. Against 15 or more crystals' measurements, r²SCAN's and HSE06's highest frequency was typically 2 or 3% off, more if soft. Our DFT code gives the force constants, or VASP the forces on displaced atoms, from which our own scripts take them. The scripts impose the crystal's symmetry and the acoustic sum rule, and find the modes."}, "notes": ["VASP calculated the vibrations at Γ from displacements in vdW-DF3-opt2, for the relaxed crystal."], "values": {"lowest_optical_vibration_at_Γ_in_cm⁻¹": 172, "highest_vibration_at_Γ_without_the_longitudinal_shift_in_cm⁻¹": 705}, "structure": {"cell": {"a": 4.487, "c": 3.116}, "sites": [["Ru", "2a", 0, 0, 0], ["O", "4f", 0.306, 0.306, 0]], "relaxed_in": "vdW-DF3-opt2", "starting_structure": "a measured one from the Crystallography Open Database"}, "notes_on_the_results": {"notes": ["Optical vibrations at Γ in cm⁻¹, each with the element that has the largest share of its kinetic energy: 172 (100% O), 187 (92% Ru), 283 (×2, 97% Ru), 411 (100% O), 425 (×2, 83% O), 502 (×2, 100% O), 555 (76% O), 587 (92% O), 621 (100% O), 638 (×2, 90% O), 705 (100% O).", "Each element's frequency in cm⁻¹, if one of its atoms moved in every primitive cell, all in step, with the other atoms held, as a root mean square over sites and directions: Ru 268 and O 515. That leaves out the forces between an atom and its own copies, the nearest 3.1 Å away, so an atom that moved alone could be far faster. The root mean square of all the frequencies at Γ, with the three acoustic ones as zero, is 448 cm⁻¹."]}, "run_times": {"this_calculation": ["VASP, vdW-DF3-opt2 forces in one displaced cell for Γ phonons, 5 runs (6 atoms, 1,408 k-points): 98 s to 3.9 min each on 16 vCPUs, summing to 12 min."]}}